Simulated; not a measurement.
{"subject": "Segregation of Cl in place of Ni to the Σ7 (321)[-111] symmetric tilt boundary of NiAl (CsCl type)", "series": ["Guests in place of Ni at the Σ7 (321)[-111] symmetric tilt boundary of NiAl (CsCl type), in which the guest changes", "Cl in place of Ni at the grain boundaries of NiAl (CsCl type), in which the boundary changes"], "method": "Plane-wave PAW r²SCAN, at a cutoff of 480 eV, with no spin–orbit coupling, zero-point energy or entropy. The periodic cell has 204 sites and one guest for every 0.92 nm² of the boundary, 9.1 Å from its images. Its size is fixed, and its second boundary, whose atoms are held, is 13.2 Å away. The learned potential PET-MAD proposed forms at the boundary from 58 starts. r²SCAN relaxed 12 of those forms, mostly the likeliest to be lowest. The perfect crystal, in a cell of 128 sites, was searched likewise. Throughout, the perfect crystal included, the guest replaces one Ni atom. It may prefer another sort of site, which isn't compared here. A guest beside a vacancy wasn't tried, and a large one may lie lower there. Relaxations ran to 0.015 eV/Å, looser than the program's default, on 4 k-points with a Gaussian smearing of 0.25 eV. Each energy is a single point on 24 k-points, at a smearing of 0.15 eV, with a search for lower electronic states, extrapolated to no smearing. In those the program solves a few k-points and interpolates to the rest, which isn't its default, and the search's trials take a coarser mesh. The other cells' meshes are about as dense. The other methods are such single points on r²SCAN's lowest structures, scaled to their own volume of NiAl: PBEsol (390 eV, lengths × 0.9993) and RPBE (390 eV, lengths × 1.0186). Neighbours are an element's atoms up to 1.25 times as far as its nearest. A Bader charge is left out where the program warned that the basins are ill-defined. A segregation energy is a form's energy less that of the guest's lowest form in the perfect crystal, so a negative one means that the boundary binds it. Whether the guest would dissolve or precipitate isn't tested.", "known_errors": "In our tests on 6 cases in conducting compounds, twice the area moved the lowest segregation energy by 0.03 eV on average (3% of the mean size, and at most 0.05 eV), and the change in the work of separation by 0.02 eV on average (2% of the mean size, and at most 0.03 eV). Harder searches on other potentials found a form over 0.05 eV lower, in the bulk or at the boundary, in 1 of 20 random cases, and on the faces in 1 of 20. The wider cells were of NiAl, RuAl and TiN, the searches were in those, ZrN and TaN, and neither had a silicide or an antisite.", "lab_check": "Too few measurements could be compared to pass or fail our segregation energies in conducting compounds. Against the only one, a loosely measured free energy in NiAl, r²SCAN bound the guest too strongly, by 438% of the measured size.", "clean_boundary": {"method": "r²SCAN", "crystal": "CsCl type", "sigma": 7, "disorientation_deg": 38.21, "energy_J_m2": 1.101, "excess_volume_A": 0.23, "work_of_separation_J_m2": 3.0, "roomiest_hole_radius_A": 1.91, "roomiest_hole_radius_in_the_bulk_A": 1.6, "repeat_in_coincidence_cells": 1, "found_by": "A search of 787 trials on interatomic potentials, ranked by the learned PET-MAD, varied the grains' slide, the boundary's number of atoms and its repeat, at the crystal's composition. r²SCAN relaxed the lowest candidates, and this is the lowest of those that ended soundly, or the simplest that ties with it."}, "in_the_perfect_crystal": [{"form": "in place of Ni", "r²SCAN": {"site_without_the_guest": {"neighbours": "8 Al at a mean 2.48 Å and 6 Ni at a mean 2.86 Å", "Voronoi_volume_A3": 11.7}, "guest_to_neighbours_A": {"Al": [2.58, 2.58, 2.59, 2.59, 2.59, 2.59, 2.6, 2.6], "Ni": [2.97, 2.97, 2.98, 2.98, 2.99, 2.99]}, "guest_Voronoi_volume_A3": 13.3, "largest_move_of_the_host_A": 0.12, "guest_Bader_charge_e": -1.19}}], "at_the_boundary": [{"form": "in place of Ni, 0.2 Å from the plane", "such_places_per_nm2": 3.26, "r²SCAN": {"site_without_the_guest": {"neighbours": "7 Al at a mean 2.48 Å and 6 Ni at a mean 2.80 Å", "Voronoi_volume_A3": 12.1}, "guest_off_that_site_A": 1.05, "guest_to_neighbours_A": {"Al": [2.24, 2.36, 2.51], "Ni": [2.31, 2.87]}, "guest_Voronoi_volume_A3": 15.4, "largest_move_of_the_host_A": 0.93, "guest_Bader_charge_e": -1.08, "segregation_energy_eV": -1.59}}, {"form": "in place of Ni, 1.1 Å from the plane (the roomiest site)", "such_places_per_nm2": 3.26, "r²SCAN": {"site_without_the_guest": {"neighbours": "7 Al at a mean 2.55 Å and 5 Ni at a mean 2.90 Å", "Voronoi_volume_A3": 13.3}, "guest_off_that_site_A": 0.65, "guest_to_neighbours_A": {"Al": [2.35, 2.5, 2.69, 2.73, 2.87], "Ni": [2.4, 2.41, 2.84]}, "guest_Voronoi_volume_A3": 15.2, "largest_move_of_the_host_A": 0.41, "segregation_energy_eV": -1.58}}, {"form": "in place of Ni, 0.4 Å from the plane", "such_places_per_nm2": 3.26, "r²SCAN": {"site_without_the_guest": {"neighbours": "7 Al at a mean 2.50 Å and 6 Ni at a mean 2.92 Å", "Voronoi_volume_A3": 13.0}, "guest_off_that_site_A": 1.06, "guest_to_neighbours_A": {"Al": [2.36, 2.45, 2.48, 2.82, 2.91, 2.91], "Ni": [2.37, 2.84]}, "guest_Voronoi_volume_A3": 15.3, "largest_move_of_the_host_A": 0.85, "guest_Bader_charge_e": -1.09, "segregation_energy_eV": -1.58}}, {"form": "off its site, 1.2 Å from the plane, with one Ni site left empty 1.6 Å away", "such_places_per_nm2": 3.26, "r²SCAN": {"site_without_the_guest": {"neighbours": "7 Al at a mean 2.48 Å and 6 Ni at a mean 2.78 Å", "Voronoi_volume_A3": 11.9}, "guest_off_that_site_A": 1.57, "guest_to_neighbours_A": {"Ni": [2.19, 2.2], "Al": [2.26, 2.66]}, "guest_Voronoi_volume_A3": 15.3, "largest_move_of_the_host_A": 1.26, "segregation_energy_eV": -1.36}}, {"form": "off its site, on the plane, with one Ni site left empty 1.6 Å away", "such_places_per_nm2": 3.26, "r²SCAN": {"site_without_the_guest": {"neighbours": "7 Al at a mean 2.45 Å and 6 Ni at a mean 2.81 Å", "Voronoi_volume_A3": 11.9}, "guest_off_that_site_A": 1.6, "guest_to_neighbours_A": {"Ni": [2.21, 2.31], "Al": [2.32, 2.34, 2.59, 2.74]}, "guest_Voronoi_volume_A3": 14.4, "largest_move_of_the_host_A": 0.84, "guest_Bader_charge_e": -1.09, "segregation_energy_eV": -1.32}}, {"form": "off its site, 1.6 Å from the plane, with one Ni site left empty 2.1 Å away", "such_places_per_nm2": 3.26, "r²SCAN": {"site_without_the_guest": {"neighbours": "8 Al at a mean 2.48 Å and 6 Ni at a mean 2.87 Å", "Voronoi_volume_A3": 11.7}, "guest_off_that_site_A": 2.06, "guest_to_neighbours_A": {"Ni": [2.2, 2.39], "Al": [2.32, 2.35, 2.74]}, "guest_Voronoi_volume_A3": 15.2, "largest_move_of_the_host_A": 1.34, "guest_Bader_charge_e": -0.99, "segregation_energy_eV": -1.2}}, {"form": "in place of Ni, 0.8 Å from the plane (the tightest site)", "such_places_per_nm2": 3.26, "r²SCAN": {"site_without_the_guest": {"neighbours": "7 Al at a mean 2.41 Å and 5 Ni at a mean 2.71 Å", "Voronoi_volume_A3": 11.2}, "guest_off_that_site_A": 1.47, "guest_to_neighbours_A": {"Ni": [2.22, 2.23], "Al": [2.43, 2.46, 2.48, 2.55, 2.97]}, "guest_Voronoi_volume_A3": 14.2, "largest_move_of_the_host_A": 1.0, "guest_Bader_charge_e": -1.1, "segregation_energy_eV": -1.09}}], "lowest_form": {"segregation_energy_eV": {"r²SCAN": -1.59, "PBEsol": -1.19, "RPBE": -1.27}, "agreement": "The methods agree on the sign. In r²SCAN, PBEsol and RPBE the boundary binds the guest. They span 0.40 eV, or 25% of the largest."}, "cohesion": {"method": "The cell is parted at the weakest cut that was found for the clean boundary (others may be as weak) by 13 Å of vacuum, with a dipole correction, and relaxed. The change in the work of separation is the guest's energy on the faces less that in its lowest form at the boundary (Rice and Wang's measure), so a positive one strengthens it and a negative one embrittles it. This is ideal brittle parting, with no plasticity, and it matters only as far as the guest gathers there. r²SCAN relaxed 3 of the potential's forms on the faces.", "lab_check": "Too few measurements could be compared to pass or fail our changes to cohesion in conducting compounds. r²SCAN had the right sign for 0 of 2 guests that mechanical tests find to strengthen NiAl's boundaries, or for 2 of 2 with the guest left where the cut finds it. No other compound was checked.", "with_the_guest_in_its_lowest_form_on_or_just_under_either_face": {"form": "1.9 Å beyond the outermost plane of a face that ends in Al and Ni, with one Ni site left empty 2.7 Å away", "r²SCAN": {"site_without_the_guest": {"neighbours": "5 Al at a mean 2.41 Å and 3 Ni at a mean 2.72 Å"}, "guest_off_that_site_A": 2.66, "guest_to_neighbours_A": {"Al": [2.14]}, "largest_move_of_the_host_A": 0.19, "guest_Bader_charge_e": -0.85, "change_in_work_function_eV": 0.41, "segregation_energy_eV": -5.69}, "change_in_work_of_separation_eV_per_guest": {"r²SCAN": -4.1, "PBEsol": -3.75, "RPBE": -3.89}, "at_this_coverage": {"r²SCAN": {"J_m2": -0.71, "percent_of_the_clean_work": -23.8}}, "agreement": "The methods agree on the sign. In r²SCAN, PBEsol and RPBE it lowers the work of separation of the boundary. They span 0.35 eV, or 9% of the largest."}, "with_the_guest_left_where_that_cut_finds_it": "the same form"}, "structure": {"about": "The lowest form at the boundary, relaxed in r²SCAN, in Å, from the guest outwards. The boundary is normal to z.", "cell": [[8.267, -6.186, 0.0], [6.614, 6.186, 0.0], [0.0, 0.0, 26.488]], "atoms": "Cl 0.00 0.00 0.00; Al -1.20 0.91 1.66; Ni 1.49 0.80 1.57; Al 0.56 1.04 -2.04; Al 2.31 -0.91 -0.33; Ni -0.16 -1.47 2.45; Al -2.80 -0.89 -0.37; Ni -2.01 0.95 -2.09; Al -1.12 -1.22 -2.73; Al 0.49 -2.91 -1.30; Al 0.61 3.11 0.85; Ni 1.45 -1.18 -2.72; Al -1.02 -3.14 0.81; Ni -0.32 3.20 -1.35; Ni 1.46 -3.13 0.83; Al 2.30 -1.44 2.34; Ni 3.10 0.94 -1.79; Ni -1.85 3.12 0.89; Al -2.62 -1.39 2.33; Ni -2.01 -2.98 -1.34; Ni -3.55 0.71 1.39; Al 0.65 0.35 3.82; Ni -0.21 2.58 3.05; Al 2.15 3.14 -1.32; Al 3.90 0.80 1.22; Ni -0.30 0.51 -4.23; Ni -1.83 0.31 3.87; Al -2.75 3.10 -1.29; Ni 2.99 -2.97 -1.30; Ni 3.11 3.15 0.82; Al 2.28 2.57 3.02; Ni -3.59 -1.16 -2.67; Al -1.19 2.76 -3.52; Ni 1.27 2.84 -3.53; Al 2.21 0.58 -4.19; Al 0.62 -3.69 2.99; Al -2.73 2.57 3.06; Al -4.44 0.96 -1.70; Al 3.90 -1.22 -2.64; Ni 4.75 -0.99 -0.29; Ni 3.15 0.36 3.71; Ni -0.41 -3.45 -3.45; Al -1.03 -1.90 4.60; Ni -1.88 -3.67 2.97; Al 3.94 -3.15 0.84; Al -2.80 0.54 -4.27; Ni 1.46 -1.88 4.61; Al 0.51 -1.68 -4.96; Ni -5.20 -0.96 -0.27; Al 2.11 -3.50 -3.42; Al -1.10 5.22 -0.30; Al -0.98 4.80 2.36; Ni 1.46 -5.14 -1.23; Ni 4.84 -1.36 2.27; Ni -1.98 -1.66 -5.00; Ni 3.07 -3.71 2.98; Ni -3.71 2.67 -3.45; Ni -5.07 -1.35 2.31; Al 0.53 5.09 -2.59; Al -4.31 0.36 3.79; Al 3.76 2.74 -3.49; Al -1.02 2.11 5.33; Al 5.56 0.96 -1.62; Ni 1.47 2.13 5.29; Ni -1.92 5.01 -2.62; Ni 2.99 -1.66 -4.91; Ni -3.51 -1.85 4.58; Ni -0.19 -0.11 6.10; Al -6.03 0.77 1.27; Al 0.47 2.34 -5.75; Ni 4.70 0.54 -4.08; Al 3.94 -1.86 4.52; Al 0.64 4.34 4.56; Al 2.30 -0.09 6.06; Ni -2.01 2.34 -5.74; Ni 6.37 0.71 1.35; Ni -1.85 4.33 4.58; Al -1.15 0.12 -6.50; Ni 1.33 0.12 -6.47; Ni -0.19 -4.10 5.27; Al -2.68 -0.10 6.12; Ni -3.51 2.10 5.29; Ni -0.33 4.60 -4.91; Ni -5.24 0.54 -4.20; Al 5.61 0.36 3.75; Ni 2.94 2.35 -5.73; Al -4.46 -1.63 -4.98; Al 3.94 2.10 5.29; Al 0.53 -5.61 -4.09; Ni 1.29 -3.89 -5.67; Al -1.18 -3.88 -5.72; Al 2.29 -4.08 5.30; Al 0.61 -2.33 6.86; Ni -1.89 -2.32 6.85; Al 3.81 0.13 -6.43; Ni -3.63 0.11 -6.54; Al 5.46 -1.65 -4.92; Ni -0.34 -2.10 -7.24; Al -4.49 2.32 -5.74; Ni 4.78 -0.10 6.05; Ni -6.77 0.36 3.75; Al 0.66 1.67 7.56; Al 2.13 -2.10 -7.22; Ni 3.08 -2.30 6.81; Ni -0.22 3.90 6.84; Ni -5.15 -0.10 6.09; Ni -1.80 1.68 7.62; Al -2.83 -2.10 -7.27; Ni -0.34 1.91 -8.02; Al -2.69 3.87 6.84; Ni 3.15 1.68 7.60; Al -1.17 4.11 -7.24; Al -4.35 -2.31 6.86; Ni 1.31 4.11 -7.26; Al -1.03 -0.55 8.36; Al 2.14 1.89 -8.00; Ni 1.45 -0.58 8.38; Al -2.82 1.91 -8.01; Al 0.47 -0.31 -8.76; Ni 4.61 -2.08 -7.20; Al -4.30 1.67 7.56; Al -0.99 -4.53 7.55; Al -6.12 0.13 -6.47; Ni 1.50 -4.52 7.60; Ni -2.00 -0.31 -8.74; Ni 6.29 0.11 -6.45; Al 0.49 -4.30 -7.98; Ni -3.50 -0.59 8.42; Ni 2.97 -0.32 -8.71; Al 3.94 -0.54 8.34; Ni 4.63 1.88 -8.00; Al 7.25 -0.09 6.07; Ni -0.29 -2.76 9.12; Ni -5.30 1.89 -8.01; Al 2.24 -2.78 9.17; Ni 1.37 3.44 9.12; Al -1.07 3.41 9.18; Ni -0.09 1.23 9.80; Al -4.50 -0.30 -8.79; Al -1.20 -2.54 -9.53; Ni 1.27 -2.53 -9.54; Al -2.72 -2.79 9.18; Al 2.33 1.28 9.82; Al 0.45 3.66 -9.54; Al -2.63 1.29 9.83; Al -5.98 -0.55 8.36; Al 5.43 -0.31 -8.75; Ni -3.59 3.44 9.10; Ni -2.04 3.66 -9.55; Al -1.15 1.49 -10.28; Ni 1.34 1.51 -10.30; Al 3.76 -2.53 -9.51; Ni -3.70 -2.53 -9.57; Ni 6.42 -0.58 8.40; Al 0.59 -1.12 10.67; Ni -1.90 -1.03 10.61; Ni 4.87 1.22 9.79; Al 0.68 -4.90 9.83; Ni -3.62 1.52 -10.30; Ni -0.46 -0.79 -11.00; Al 3.81 1.48 -10.27; Ni 3.06 -1.03 10.60; Ni -5.05 1.23 9.80; Al 2.07 -0.76 -10.93; Ni -6.95 -0.32 -8.74; Ni -0.31 -4.68 -10.29; Al -2.89 -0.76 -10.95; Al 2.15 -4.70 -10.28; Al -4.37 -1.13 10.68; Ni -0.25 5.16 10.61; Ni 4.51 -0.79 -11.00; Al -1.05 0.79 11.90; Al 0.51 3.01 11.60; Ni 1.42 0.75 11.91; Al -1.14 -3.17 11.60; Al 5.55 -1.13 10.68; Al -1.24 5.43 -10.94; Ni -5.42 -0.79 -11.02; Ni -0.32 3.28 -11.87; Al 0.51 -2.95 -11.98; Ni -1.98 -2.91 -11.87; Ni -3.54 0.75 11.91; Al 0.49 0.97 -12.44; Ni 1.26 -3.24 12.05; Al 3.91 0.79 11.90; Ni -2.05 2.95 12.05; Ni 2.98 -2.91 -11.87; Al 2.16 3.24 -11.98; Al 3.82 -3.17 11.60; Ni -2.00 0.93 -12.44; Al -2.80 3.24 -11.98; Ni 2.91 2.95 12.05; Ni 2.96 0.93 -12.44; Ni -0.29 -1.22 12.97; Al 2.24 -1.25 12.94; Al -4.47 0.97 -12.44; Al -2.72 -1.25 12.94; Al -6.01 0.79 11.90; Ni 6.38 0.75 11.91; Ni 1.31 -5.26 -12.44; Al 5.45 0.97 -12.44; Ni 4.67 -1.22 12.97; Al -1.07 4.94 12.94; Ni -5.25 -1.22 12.97"}, "run_times": ["relaxations with the learned potential PET-MAD, which propose the guest's sites, 3 runs (128 to 204 atoms): 102 to 586 s each on 16 vCPUs (AMD EPYC).", "r²SCAN relaxation, 5 runs (128 atoms): 86 to 265 s each on 8 vCPUs (AMD EPYC).", "r²SCAN single point, with a search for lower electronic states, in the DFT code, 11 runs (128 to 204 atoms): 30 to 74 s each on one H200.", "r²SCAN single point, with a search for lower electronic states, in the DFT code (128 atoms): 33 s on one H100.", "PBEsol stresses of the perfect crystal, for its lattice, in the DFT code (2 atoms): 5 s on 16 vCPUs (AMD EPYC).", "PBEsol single point, with a search for lower electronic states, in the DFT code (128 atoms): 26 s on one H100.", "PBEsol single point, with a search for lower electronic states, in the DFT code, 5 runs (128 to 204 atoms): 18 to 41 s each on one H200.", "RPBE stresses of the perfect crystal, for its lattice, in the DFT code (2 atoms): 7 s on 16 vCPUs (AMD EPYC).", "RPBE single point, with a search for lower electronic states, in the DFT code, 6 runs (128 to 204 atoms): 18 to 34 s each on one H200.", "r²SCAN relaxation, 10 runs (204 atoms): 11 to 29 s each on one H200.", "r²SCAN relaxation, 19 runs (204 atoms): 112 to 553 s each on 16 vCPUs (AMD EPYC, Intel Xeon)."]}